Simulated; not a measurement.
{"formula": "AgIr2F11", "space_group": "I4/mcm", "property": "band gap and magnetic moments under pressure", "method": {"name": "r²SCAN, from cells of slightly less and more volume with the shape and atoms relaxed, at 0 K", "program": "dft", "known_error": "In our tests of r²SCAN on nine mostly stiff crystals without moments, the gap's dE/d ln V was on average 1.0 eV from the measured one and its dE/dP 7 meV per GPa, though a soft crystal's error per GPa can be many times that, and those tests say nothing of a magnet's slopes."}, "notes": ["The remaining notes are on the crystal's structure and ground state.", "The ground state's band edges weren't searched for again with spin–orbit coupling, so its gap with that may be too wide. The ground state's two gaps alone don't show whether spin–orbit coupling has inverted the bands.", "With spin–orbit coupling a gap in r²SCAN is usually too narrow, unless the bands are inverted, so it needn't be nearer the real one than the gap without.", "The magnetic orders were compared without spin–orbit coupling, which is strong on Ir, and can change which is lowest.", "r²SCAN can choose the wrong magnetic order, or give one to a crystal that really has none."], "caution": "Some of these results are doubtful; see the notes after them.", "structure": {"cell": {"a": 9.002, "c": 10.402}, "sites": [["Ag", "4a", 0, 0, 0.25], ["Ir", "8h", 0.1566, 0.6566, 0], ["F", "4d", 0, 0.5, 0], ["F", "8h", 0.3015, 0.8015, 0], ["F", "32m", 0.0544, 0.237, 0.3716]], "relaxed_in": "r²SCAN", "starting_structure": "a calculated one from the Alexandria database"}, "values": {"gap_slope_with_pressure_meV_per_GPa": -13.2, "gap_slope_with_log_volume_eV": 0.41, "least_direct_gap_slope_with_log_volume_eV": 0.38, "log_moment_slope_with_log_volume": 0.18, "hydrostatic_bulk_modulus_GPa": 31.1}, "ground_state": {"method": "r²SCAN", "program": "dft", "energy_above_hull_meV_per_atom": 26, "band_gap_eV": 0.21, "band_gap_with_spin_orbit_eV": 0.11, "magnetic_order": "antiferromagnetic"}, "notes_on_the_results": {"notes": ["With 1% less and more volume (steps of 0.01 in ln V), and the shape and atoms relaxed, in the same magnetic order, the pressure changes by +0.32 and −0.30 GPa, which is a bulk modulus of 31.1 GPa. Each 1% of volume changes a by 0.24% and c by 0.51%.", "The r²SCAN gap changes by −4 meV when squeezed and by +4 meV when stretched, so dE/d ln V is 0.41 eV and dE/dP is −13.2 meV per GPa.", "The least direct gap changes by −4 meV when squeezed and by +4 meV when stretched, so its dE/d ln V is 0.38 eV and its dE/dP is −12.1 meV per GPa.", "The integral of the spin density's size, which is 0.29 μB per atom, changes by −0.18% when squeezed and by +0.17% when stretched, so d ln m/d ln V is 0.18.", "A slope of under 1 eV in the volume is within the method's error, so even its sign is unsure.", "Spin–orbit coupling more than halves the gap in r²SCAN, so these values, which leave it out, may be far off.", "The remaining notes are on the crystal's structure and ground state.", "Without a U, the gap in r²SCAN of a compound with moments on an open d shell can be several times too narrow."]}, "run_times": {"this_property": ["r²SCAN relaxation in a fixed cell, 5 runs (56 atoms, 54 k-points, spin-polarised): from 27 s (1 step) to 77 s (4 steps) on 16 vCPUs, summing to 4.4 min.", "r²SCAN single point with band energies, 3 runs (56 atoms, 54 k-points, bands at 43 k-points, spin-polarised): 67 to 82 s each on 16 vCPUs, summing to 3.8 min.", "Together these used 2.2 vCPU-hours."]}}